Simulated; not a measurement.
{"formula": "AgPd2S3", "space_group": "P-3m1", "property": "effective masses", "method": {"name": "r²SCAN without spin–orbit coupling or phonons, as the bare bands' conductivity masses, averaged over each edge's carriers at 300 K", "program": "The DFT code and BoltzTraP2 26.3.1"}, "notes": ["A carrier's mass is the harmonic mean over directions.", "The distance to the next band is the least at one k-point, among the states within 0.1 eV of the edge.", "Coordinates of k are in the reciprocal axes of the conventional cell.", "The remaining notes are on the crystal's structure and ground state.", "r²SCAN puts Cu's and Ag's filled d levels too high, so such a compound's gap is typically 0.6 to 1.1 eV too narrow, and can close."], "caution": "Some of these results are doubtful; see the notes after them.", "values": {"electron_mass_mₑ": 0.21, "electron_masses_by_direction_mₑ": {"in the ab plane": 0.15, "along c": 0.9}, "electron_density_of_states_mass_mₑ": 0.86, "effective_density_of_conduction_states_at_300_K_per_cm3": 2e+19, "conduction_bottom_at": "M", "distance_to_the_next_conduction_band_eV": 1.18, "hole_mass_mₑ": 0.77, "hole_masses_by_direction_mₑ": {"in the ab plane": 0.7, "along c": 0.99}, "hole_density_of_states_mass_mₑ": 1.9, "effective_density_of_valence_states_at_300_K_per_cm3": 6.5e+19, "valence_top_at": "near k = (0.33, 0.33, 0.29)", "distance_to_the_next_valence_band_eV": 0.36}, "structure": {"cell": {"a": 7.032, "c": 5.161}, "sites": [["Ag", "2d", "1/3", "2/3", 0.3837], ["Pd", "1a", 0, 0, 0], ["Pd", "3e", 0.5, 0, 0], ["S", "6i", 0.173, 0.827, 0.7654]], "relaxed_in": "r²SCAN", "starting_structure": "a calculated one from the Alexandria database"}, "ground_state": {"method": "r²SCAN", "program": "dft", "energy_above_hull_meV_per_atom": 29, "magnetic_order": "none"}, "notes_on_the_results": {"notes": ["The gap of these bands, 0.17 eV, is well under HSE06's with spin–orbit coupling, 0.53, so a light band's mass is probably too light."], "on_the_method": {"known_error": "These bands' gap is far from HSE06's, which our tests don't cover, and a light band's mass can then be off by a factor of two or more."}}, "run_times": {"this_property": ["r²SCAN single point with band energies, 2 runs (12 atoms, 150 k-points): 13 s (bands at 1 k-point) and 14 s (bands at 37 k-points) on 4 vCPUs (AMD EPYC).", "r²SCAN single point with band energies, 5 runs (12 atoms, 150 k-points): from 11 s (bands at 256 k-points) to 15 s (bands at 320 k-points) on 16 vCPUs (AMD EPYC), summing to 64 s.", "BoltzTraP2, band interpolation and Boltzmann transport (12 atoms, 4 bands, 748 irreducible k-points): 27 s on 4 vCPUs (AMD EPYC).", "Together these used 21 vCPU-minutes."]}}